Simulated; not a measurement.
{"formula": "Zr5Au4Al", "space_group": "P4/mmm", "property": "orbital make-up of the electronic states", "method": {"name": "r²SCAN, with Löwdin's projections of the states", "program": "our DFT code", "known_error": "In our tests on 61 crystals, our DFT code and VASP agreed within 0.05 eV on a centre and 1 point on a share nine times in ten, but another choice of orbitals often changes a share by 10 to 60% of itself, and typically moves a centre by 0.1 eV, or by 0.3 for an early metal's d and 0.7 for a metal's p."}, "notes": ["Our DFT code projects the states on free atoms' orbitals, made orthogonal by Löwdin's method, and our own script averages over energy, so counts and shares are approximate.", "A shell's centre is the mean energy of the middle 80% of its filled states, over all its element's atoms, and its marks are the means around their 10% and 90% points. Its count includes its share of the bonds, so a formally empty shell has one too.", "Energies are from the Fermi level, and states are counted down to −12 eV, or −17 for Zr 4d and Al 3p. A shell may have gaps between its marks, so its centre is a mean and needn't be a level. Weight in a distant band can pull a mark far out, and the centre too.", "Densities of states are of both spins, and are converged to about 5%, except beside narrow peaks and in dips. Those at the Fermi level are averaged over about 0.1 eV, so beside a steep edge they take in its tail.", "The rest of the states lies in shells that aren't named, such as most elements' outer s, or in no orbital, as between the atoms. Most metals' empty p shells aren't projected on, so their neighbours' counts and shares take in part of that weight.", "These states are calculated without spin–orbit coupling, which would split Au 5d."], "caution": "The crystal's structure or ground state is in some doubt; see the notes after the results.", "values": {"filled_shells": {"Zr 4d": {"electrons_per_atom": 3.2, "centre_eV": -2.0, "lower_mark_eV": -5.7, "upper_mark_eV": -0.2}, "Au 5d": {"electrons_per_atom": 9.5, "centre_eV": -5.13, "lower_mark_eV": -6.1, "upper_mark_eV": -3.6}, "Al 3p": {"electrons_per_atom": 2.3, "centre_eV": -2.59, "lower_mark_eV": -5.9, "upper_mark_eV": -0.9}}, "states_at_the_fermi_level_per_eV_per_atom": 0.91, "mean_states_per_eV_per_atom_in_ranges_from_the_fermi_level": {"−1.5 to 0 eV": 0.79, "−0.3 to 0 eV": 0.85, "0 to 0.3 eV": 0.84, "0 to 1.5 eV": 0.71}, "shares_at_the_fermi_level_percent": {"Zr 4d": 74, "Au 5d": 7, "Al 3p": 3, "the rest": 17}, "states_at_the_fermi_level_per_eV_per_atom_of_its_element": {"Zr 4d": 1.35, "Au 5d": 0.15, "Al 3p": 0.24}}, "structure": {"cell": {"a": 3.08, "c": 20.521}, "sites": [["Zr", "1a", 0, 0, 0], ["Zr", "2g", 0, 0, 0.2004], ["Zr", "2g", 0, 0, 0.4009], ["Au", "2h", 0.5, 0.5, 0.1], ["Au", "2h", 0.5, 0.5, 0.2997], ["Al", "1d", 0.5, 0.5, 0.5]], "relaxed_in": "r²SCAN", "starting_structure": "a calculated one from the Alexandria database"}, "ground_state": {"method": "r²SCAN", "program": "our DFT code", "energy_above_hull_meV_per_atom": 71, "magnetic_order": "antiferromagnetic", "kind_of_order_is_decided_in_this_method": false}, "notes_on_the_results": {"notes": ["Within 1.5 eV of the Fermi level the density of states, per eV and atom and averaged over about 0.1 eV, is highest (0.92) at +0.05 eV. It stays above half of that from −2.48 to +1.43 eV, which reaches beyond those 1.5 eV. Within 1.5 eV of the Fermi level it is lowest (0.43) at the upper end of that range.", "The remaining notes are on the crystal's structure and ground state.", "The magnetic order is undecided, since the lowest states are too close to rank with confidence. DFT often gives a metal weak moments that the real one lacks, so this one's may not be real."]}, "run_times": {"this_property": ["Our DFT code, r²SCAN single point with density of states (20 atoms, 432 k-points, 1,323-point k-mesh for the density of states, spin-polarised): 2.5 min on 16 vCPUs (AMD EPYC).", "Our DFT code, r²SCAN single point with density of states, 2 runs (20 atoms, 867 k-points, 1,323-point k-mesh for the density of states, spin-polarised): 4.3 to 6.3 min each on 32 vCPUs (AMD EPYC).", "Our DFT code, r²SCAN single point with density of states, with its SCF unconverged (20 atoms, 867 k-points, 1,323-point k-mesh for the density of states, spin-polarised): 5.0 min on 16 vCPUs (AMD EPYC).", "Together these used 7.7 vCPU-hours."]}}